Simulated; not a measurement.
{"formula": "BaAg2MnBr8", "space_group": "P-1", "property": "magnetic ground state among collinear orders", "method": {"name": "r²SCAN+U+rVV10 (U = 1.7 eV on Mn)", "program": "dft", "known_error": "On oxides and halides with a U in our tests, it told rightly whether a magnet has a net moment or is an antiferromagnet in 158 of 184, missed measured ordered moments by 0.3 μB on average, and gave an order to 10 of 11 that really have none. Its competing phases and elements may have used any of our builds. Put on one zero, their energies agreed within 0.13 meV per atom in nine of ten, but about one magnetic run in fifty ended in another state."}, "notes": ["The moments are spins alone, and a site's is that within a sphere whose radius is about 0.4 of its atom's shortest bond.", "A label such as Br1 counts that element's sites, in the structure's order.", "In our tests on five chlorides and bromides, the gap in r²SCAN with a U was up to 1.5 eV too narrow."], "caution": "Some of these results are doubtful; see the notes after them.", "structure": {"cell": {"a": 6.278, "b": 6.798, "c": 8.986, "alpha": 90.13, "beta": 96.72, "gamma": 109.45}, "sites": [["Ag", "2i", -0.0312, 0.5034, 0.2757], ["Ba", "1a", 0, 0, 0], ["Mn", "1b", 0, 0, 0.5], ["Br", "2i", 0.2607, 0.7681, 0.4754], ["Br", "2i", 0.2337, 0.2737, 0.3062], ["Br", "2i", 0.2698, 0.2458, 0.7312], ["Br", "2i", 0.2945, 0.7011, 0.9599]], "relaxed_in": "r²SCAN+U+rVV10 (U = 1.7 eV on Mn)", "starting_structure": "a calculated one from the Alexandria database"}, "values": {"magnetic_order": "antiferromagnetic", "kind_of_order_is_decided_in_this_method": true, "net_moment_μB_per_formula_unit": 0.0, "site_moments_μB": {"Ag": [0.26, -0.26], "Mn": [4.52, -4.52], "Br1": [0.12, -0.12], "Br2": [0.12, -0.12], "Br3": [0.12, -0.12], "Br4": [0.1, -0.1]}, "list_of_orders": [{"order": "the ground state's order (spins opposed in all of the Mn–Mn pairs at 6.33 Å, none at 6.78 Å and none at 8.97 Å)", "energy_meV_per_magnetic_atom": -47}, {"order": "spins opposed in none of the Mn–Mn pairs at 6.33 Å, all at 6.78 Å and none at 8.97 Å", "energy_meV_per_magnetic_atom": -38}, {"order": "spins opposed in all of the Mn–Mn pairs at 6.33 Å, all at 6.78 Å and all at 8.97 Å", "energy_meV_per_magnetic_atom": -31}, {"order": "spins opposed in all of the Mn–Mn pairs at 6.33 Å, none at 6.78 Å and all at 8.97 Å", "energy_meV_per_magnetic_atom": -16.4}, {"order": "parallel spins on Mn with Ag opposed", "energy_meV_per_magnetic_atom": 0}]}, "ground_state": {"method": "r²SCAN+U+rVV10", "program": "dft", "energy_above_hull_meV_per_atom": 63}, "notes_on_the_results": {"notes": ["By their coarse meshes of k-points, the list's energies can be several meV off.", "The crystal's relaxation moved far from the starting structure.", "Spins are opposed in all of the Mn–Mn pairs at 6.28 Å and in none at 6.80 Å. The spins form alternating (100) layers, 5.9 Å apart.", "This is the lowest state found from 22 collinear starts. The list's distances and energies, per Mn, are from rougher runs with fewer k-points, on the structure relaxed from parallel spins. With the two compared states relaxed and with the full k-points, this state lies 55 meV per Mn below the state whose large Mn spins are parallel. The list leaves out further states, from −30 up.", "The electrons with a U may settle in several states, and this is the lowest that a search found in this cell."]}}